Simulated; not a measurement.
{"property": "formation energy and charge levels of a defect in a 2D semiconductor or insulator", "host": "monolayer InSe (GaSe type)", "formula": "InSe", "defect": "the atoms of CH₂ on a site of Se", "symbol": "CH₂_Se", "series": ["Groups on a site of Se, in monolayer InSe, with what is put in changing", "Monolayers with CH₂ on the site of an anion, with the host changing"], "method": "Plane-wave PAW DFT in our DFT code, on a free-standing monolayer that repeats only in its plane, with no symmetry and no vibrations. r²SCAN+rVV10 made 90 rough relaxations in a cell of 36 sites at one k-point, from different sites, remade bonds, random moves and net spins, and from the lowest neutral shapes among 120 relaxations in a learned potential. The search had no starts from the learned potential PET-MAD. In 3,051 other cases its starts gave a neutral form over 0.1 eV (4% of a typical gap) below the other first starts' in 1.0%, and such a form of another defect in 2.4%. That test covered only neutral states. r²SCAN+rVV10 relaxed the lowest few at each charge in the main cell of 144 sites at Γ, and HSE06, which has no dispersion here, relaxed the lowest few of those, and each charge's shape at the next. r²SCAN+rVV10 also tried HSE06's lowest. rev-vdW-DF2 relaxed only r²SCAN+rVV10's lowest, or failing that HSE06's. Each of these three functionals has its own lattice, which is held. Forces were brought under 0.025 eV/Å. The charges from −2 to +2 were tried. The screened hybrid is a single point on HSE06's structure. It is r²SCAN with a share of exact exchange that follows the sheet's calculated screening, from 14% at short range to 100% at long range. Spin–orbit coupling is only in the values that name it, which are single points with any moment along the normal. Each listed charge's lowest state in the main cell was tested by our DFT code's search for lower electronic states. A charged cell is corrected to a lone defect by our own form of the dielectric-slab correction (after Komsa and others, Phys. Rev. X 4, 031044), with r²SCAN+rVV10's static polarisabilities and the far atoms' potentials.", "lab_check_and_known_error": "This kind missed its lab check for levels, sites and ionisation energies, and passed it for the type of doping. The levels were measured by tunnelling in Mo and W dichalcogenides on substrates, while these sheets are free, and are themselves uncertain by 0.1 to 0.35 eV. With spin–orbit shifts added, HSE06's one-electron levels missed 21 measured depths by 0.30 eV on average (14% of the gap, against a mark of 10%), mostly by being shallower, and ordered 87% of clearly different pairs rightly. Its charge transition levels missed 12 by 0.29 eV (15%), the screened hybrid's by 0.27 (14%), and both ordered only 55% rightly. HSE06 had the measured type of doping in 24 of 26 cases, and the site, shape or spin in 10 of 14, some of them measured on thicker crystals, and two hosts' ionisation energies missed by 3% on average. Before doubtful measurements were set aside those were 25 of 29, 10 of 15 and, for three hosts, 6%. No formation energy was checked against a measurement. In r²SCAN+rVV10, and mostly in Mo and W dichalcogenides, a cell about twice as large moved formation energies and levels by 0.02 eV on average (under 1% of the mean energy or gap), though a shallow carrier's can move by 0.2. In that functional VASP repeated 49 formation energies to 0.02 eV on average (0.7% of their mean size), and 99 levels to under 0.01 eV (0.3% of the gap). In 59 cases from across this kind, a search with three times the starts found an HSE06 state that was over 0.1 eV lower (4% of a typical gap) at 10 of 195 charges, by up to 0.85 eV, though at none in a Mo or W dichalcogenide.", "definitions": "A defect counts as named while its guests stay near their sites and no other atom leaves its own by most of a bond. Other defects of the same atoms, such as swaps, weren't searched in full. Charge transition levels are thermodynamic, between the lowest shapes and spins found at each charge, and include the weakly screened energy of charging a sheet in vacuum. Of the band gaps, only the screened hybrid's and G₀W₀'s have that energy too, so a level just beyond another method's edge (a negative depth) can be inside a free sheet's gap. The screened hybrid's depths can be a few tenths of an eV too large, as its gap is mostly wider than G₀W₀'s and lacks spin–orbit coupling. A substrate or a dielectric would narrow the gap, and make donors and acceptors shallower. A carrier spreads over the cell if its mean weight on the outer half of the atoms is over 60% of that on all. A charge that is only such a carrier isn't counted, and a method that doesn't hold a charge has no value for its levels. A defect that is positive at mid-gap acts as a donor, and one that is negative as an acceptor, while a neutral one may still be a deep trap. There two charges are given where a level lies within 0.1 eV, and a neutral defect's spread carrier counts as given up. The screening length is 2π times the in-plane polarisability. One-electron levels are Kohn–Sham eigenvalues above that method's valence band, aligned by the far atoms with no charge correction. They're among the ten bands on either side of the last filled one, less those that spread over the cell. Without spin or spin–orbit coupling each holds two electrons. HSE06's solid reservoirs have r²SCAN+rVV10's cells, which are scaled to its own minimum unless they hold layers, chains or molecules. In a limit that is rich in one of the host's elements, the monolayer sets the other's, and no further compound is considered. A method in which the monolayer is unstable against its elements has no such limits. Heights count from the bent sheet, and nearest atoms are in Å from the defect's middle, with z along the normal. Moments are Hirshfeld's. A small v is a vacancy.", "notes": ["In HSE06 the level to the charge -2 lies well inside the conduction band, and isn't listed.", "In the screened hybrid the charge +2 isn't listed as stable, since it's the lowest only at Fermi levels where the perfect sheet itself traps carriers, or within 0.05 eV of those."], "host_values": {"lattice_constants_Å": {"HSE06": [4.039], "r²SCAN+rVV10": [4.007], "rev-vdW-DF2": [4.049]}, "bonds_in_HSE06_Å": {"In–Se": [2.65], "In–In": [2.8]}, "band_gap_eV": {"HSE06": 2.27, "screened hybrid": 3.18, "r²SCAN+rVV10": 2.07, "rev-vdW-DF2": 1.46, "r²SCAN+rVV10 with spin–orbit coupling": 2.05, "G₀W₀ from r²SCAN, on HSE06's structure": 3.02}, "valence_band_from_the_vacuum_eV": {"HSE06": -6.43, "screened hybrid": -6.95, "r²SCAN+rVV10": -6.27, "rev-vdW-DF2": -6.16, "r²SCAN+rVV10 with spin–orbit coupling": -6.24}, "static_screening_length_in_r²SCAN+rVV10_Å": 40.1, "carriers_trapped_by_the_perfect_sheet": {"about": "In the same cells and methods, the sheet with no defect was searched for a pair of holes or of electrons that traps itself, from joined atoms and broken bonds, and in HSE06 for a single carrier, from a few distortions. A positive depth means that they are lower trapped than in the band, and a negative one that the state is metastable. No barrier to trapping was calculated, and none of this was checked against a measurement.", "states": [{"carriers": "a hole", "structure_in_HSE06": "No bond is made or broken. The largest moment is 0.09 μB, on Se.", "transition": "(+1/0)", "above_the_valence_band_eV": {"HSE06": -0.24, "screened hybrid": 0.2}}, {"carriers": "two holes", "structure_in_HSE06": "One In lies 1.09 Å outwards from a site of In, with 3 Se at 2.52 Å. One In lies 1.09 Å outwards from a site of In, with 3 Se at 2.52 Å. Those two sites are 2.80 Å apart, one above the other.", "transition": "(+2/0)", "above_the_valence_band_eV": {"HSE06": -0.41, "screened hybrid": -0.05, "r²SCAN+rVV10": -0.74}}]}, "formation_energy_eV_per_formula_unit": {"HSE06": -1.29, "r²SCAN+rVV10": -1.2, "rev-vdW-DF2": -0.89}}, "formation_energy_when_neutral_eV": {"from graphite, H₂ gas and solid Se (P3_121)": {"HSE06": 2.56, "r²SCAN+rVV10": 2.5, "rev-vdW-DF2": 2.36}, "on the two limits": "They are lower bounds, since a guest's own compounds with the host's elements may form first, which can raise them by several eV.", "In-rich, with C from graphite and H from H₂ gas": {"HSE06": 1.27, "r²SCAN+rVV10": 1.3, "rev-vdW-DF2": 1.47}, "Se-rich, with C from graphite and H from H₂ gas": {"HSE06": 2.56, "r²SCAN+rVV10": 2.5, "rev-vdW-DF2": 2.36}}, "charge_with_the_Fermi_level_at_mid_gap": {"HSE06": "0", "screened hybrid": "0", "r²SCAN+rVV10": "0", "rev-vdW-DF2": "0"}, "charges_stable_within_the_gap": {"HSE06": [0], "screened hybrid": [1, 0, -1]}, "charge_transition_levels": [{"transition": "(+2/+1)", "from_the_vacuum_eV": {"HSE06": -6.69, "screened hybrid": -6.93, "r²SCAN+rVV10": -7.01, "rev-vdW-DF2": -6.95, "r²SCAN+rVV10 with spin–orbit coupling": -7.01}, "above_the_valence_band_eV": {"HSE06": -0.26, "screened hybrid": 0.01, "r²SCAN+rVV10": -0.74, "rev-vdW-DF2": -0.79, "r²SCAN+rVV10 with spin–orbit coupling": -0.77}, "below_the_conduction_band_eV": {"HSE06": 2.53, "screened hybrid": 3.17, "r²SCAN+rVV10": 2.81, "rev-vdW-DF2": 2.25, "r²SCAN+rVV10 with spin–orbit coupling": 2.82}, "notes_on_the_results": {"caution": ["In HSE06 and the screened hybrid the perfect sheet's own level for trapped holes is deeper than this one or within 0.2 eV of it, so in this step the defect holds them little better, if at all."]}}, {"transition": "(+1/0)", "from_the_vacuum_eV": {"HSE06": -6.49, "screened hybrid": -6.55, "r²SCAN+rVV10": -6.48, "rev-vdW-DF2": -6.43, "r²SCAN+rVV10 with spin–orbit coupling": -6.47}, "above_the_valence_band_eV": {"HSE06": -0.05, "screened hybrid": 0.4, "r²SCAN+rVV10": -0.21, "rev-vdW-DF2": -0.27, "r²SCAN+rVV10 with spin–orbit coupling": -0.23}, "below_the_conduction_band_eV": {"HSE06": 2.32, "screened hybrid": 2.78, "r²SCAN+rVV10": 2.28, "rev-vdW-DF2": 1.73, "r²SCAN+rVV10 with spin–orbit coupling": 2.28}, "notes_on_the_results": {"caution": ["In HSE06 the perfect sheet's own level for trapped holes is deeper than this one or within 0.2 eV of it, so in this step the defect holds them little better, if at all."]}}, {"transition": "(0/-1)", "from_the_vacuum_eV": {"HSE06": -4.08, "screened hybrid": -4.16, "r²SCAN+rVV10": -4.13, "r²SCAN+rVV10 with spin–orbit coupling": -4.13}, "above_the_valence_band_eV": {"HSE06": 2.35, "screened hybrid": 2.79, "r²SCAN+rVV10": 2.14, "r²SCAN+rVV10 with spin–orbit coupling": 2.11}, "below_the_conduction_band_eV": {"HSE06": -0.08, "screened hybrid": 0.39, "r²SCAN+rVV10": -0.07, "r²SCAN+rVV10 with spin–orbit coupling": -0.07}}], "agreement_of_the_methods": "HSE06, r²SCAN+rVV10 and rev-vdW-DF2 agree on the sign of the formation energy from the elements, and span 0.20 eV, or 8% of the largest. HSE06, screened hybrid, r²SCAN+rVV10 and rev-vdW-DF2 agree on its charge at mid-gap. From the vacuum, the 4 functionals' (+2/+1) levels span 0.32 eV, or 14% of HSE06's gap. From the vacuum, the 4 functionals' (+1/0) levels span 0.12 eV, or 5% of HSE06's gap. From the vacuum, the 3 functionals' (0/-1) levels span 0.08 eV, or 4% of HSE06's gap.", "states": [{"charge": 2, "method": "HSE06", "net_spin_μB": 0, "structure": "One In lies 1.19 Å outwards from a site of In, with 3 Se at 2.52 Å. From it, that site's other neighbours are 1 In at 4.90 Å. One C lies 0.69 Å inwards and 0.14 Å sideways from a site of Se, with 2 H at 1.10 Å and 2 In at 2.15 and 2.22 Å. From it, that site's other neighbours are 1 In at 3.11 Å. One H lies 1.58 Å inwards and 0.50 Å sideways from a site of Se, with 1 C at 1.10 Å. One H lies 0.18 Å outwards and 0.55 Å sideways from a site of Se, with 1 C at 1.10 Å. Those two sites are 4.67 Å apart.", "Bader_charges_e": ["In +1.09", "C -0.74", "H -0.06", "H +0.03"], "one_electron_levels_in_the_gap_eV": {"HSE06": ["2.01: empty, 55% on Se, 44% on In", "2.16: empty, 50% on In, 41% on Se, 7% on H"], "r²SCAN+rVV10 with spin–orbit coupling": ["1.51 (×2): empty", "1.81 (×2): empty", "1.96 (×2): empty"]}, "charge_correction_eV": 2.78, "nearest_atoms": ["In -1.67 0.76 -2.52", "C 0.22 -0.50 1.98", "H 0.59 0.02 1.08", "H 0.87 -0.29 2.84", "In -1.61 0.56 2.38", "In 0.27 -2.65 1.46", "In 2.82 0.98 1.13", "Se -1.69 3.27 -2.75", "Se -3.84 -0.51 -2.69", "Se 0.48 -0.54 -2.70", "In 2.49 0.83 -1.64", "Se 4.40 -0.41 2.62", "Se 2.40 3.06 2.63", "In 0.32 -2.95 -1.32", "Se 2.33 -3.85 2.63", "Se -1.68 -3.92 2.70", "Se -1.67 3.11 2.64"], "next_states_found": [{"higher_by_eV": {"HSE06": 0.05}, "net_spin_μB": 0, "structure": "One In lies 1.20 Å outwards and 0.23 Å sideways from a site of In, with 1 C at 2.13 Å and 2 Se at 2.54 and 2.56 Å. One In lies 1.11 Å outwards from a site of In, with 3 Se at 2.51 (×2) and 2.53 Å. One C lies 0.12 Å outwards and 0.35 Å sideways from a site of Se, with 2 H at 1.10 Å and 2 In at 2.13 and 2.21 Å. From it, that site's other neighbours are 1 In at 3.59 Å. One H lies 1.14 Å outwards and 0.71 Å sideways from a site of Se, with 1 C at 1.10 Å. One H lies 0.12 Å outwards and 0.77 Å sideways from a site of Se, with 1 C at 1.09 Å."}, {"higher_by_eV": {"HSE06": 0.61}, "net_spin_μB": 2, "structure": "One C lies 0.17 Å inwards and 0.32 Å sideways from a site of Se, with 2 H at 1.10 Å and 2 In at 2.17 Å. From it, that site's other neighbours are 1 In at 3.41 Å. One H lies 0.77 Å sideways from a site of Se, with 1 C at 1.10 Å. One H lies 0.85 Å outwards and 0.71 Å sideways from a site of Se, with 1 C at 1.09 Å."}]}, {"charge": 1, "method": "HSE06", "net_spin_μB": 1, "structure": "One C lies 0.79 Å inwards and 0.15 Å sideways from a site of Se, with 2 H at 1.10 Å and 2 In at 2.17 and 2.20 Å. From it, that site's other neighbours are 1 In at 3.07 Å. One H lies 1.64 Å inwards and 0.56 Å sideways from a site of Se, with 1 C at 1.10 Å. One H lies 0.17 Å outwards and 0.40 Å sideways from a site of Se, with 1 C at 1.09 Å.", "largest_moments_μB": ["In 0.24", "In 0.18", "Se 0.12", "Se 0.10", "Se 0.09", "Se 0.07", "Se 0.07"], "Bader_charges_e": ["C -0.73", "H -0.08", "H +0.03"], "one_electron_levels_in_the_gap_eV": {"HSE06": ["0.77: down, empty, 47% on In, 45% on Se"], "r²SCAN+rVV10 with spin–orbit coupling": ["0.27: empty"]}, "charge_correction_eV": 0.69, "nearest_atoms": ["C -0.35 -0.21 1.85", "H 0.25 0.14 0.99", "H 0.10 0.06 2.80", "In -2.19 0.92 1.61", "In -0.34 -2.38 1.45", "In 2.21 1.34 1.17", "In 1.86 1.13 -1.60", "Se -0.23 -0.15 -2.53", "In -0.28 -2.61 -1.34", "In -2.30 1.08 -1.49", "Se 3.80 -0.08 2.64", "Se 1.79 3.42 2.66", "Se 1.73 -3.54 2.65", "Se -2.25 3.36 2.53", "Se -2.31 -3.61 2.70", "Se -4.34 -0.14 2.58"], "next_states_found": [{"higher_by_eV": {"HSE06": 0.04}, "net_spin_μB": 1, "structure": "One C lies 0.27 Å inwards and 0.35 Å sideways from a site of Se, with 2 H at 1.10 Å and 2 In at 2.17 and 2.19 Å. From it, that site's other neighbours are 1 In at 3.43 Å. One H lies 0.22 Å inwards and 0.76 Å sideways from a site of Se, with 1 C at 1.10 Å. One H lies 0.78 Å outwards and 0.65 Å sideways from a site of Se, with 1 C at 1.10 Å."}, {"higher_by_eV": {"HSE06": 0.87}, "net_spin_μB": 1, "structure": "One In lies 2.07 Å outwards from a site of In, with 3 Se at 2.66 Å. From it, that site's other neighbours are 1 In at 5.73 Å. One C lies 0.74 Å inwards and 0.14 Å sideways from a site of Se, with 2 H at 1.10 Å and 2 In at 2.15 and 2.22 Å. From it, that site's other neighbours are 1 In at 3.09 Å. One H lies 1.64 Å inwards and 0.49 Å sideways from a site of Se, with 1 C at 1.10 Å. One H lies 0.13 Å outwards and 0.55 Å sideways from a site of Se, with 1 C at 1.10 Å. Those two sites are 4.67 Å apart."}]}, {"charge": 0, "method": "HSE06", "net_spin_μB": 0, "structure": "One C lies 0.19 Å inwards and 0.35 Å sideways from a site of Se, with 2 H at 1.10 Å and 2 In at 2.18 Å. From it, that site's other neighbours are 1 In at 3.34 Å. One H lies 0.06 Å inwards and 0.75 Å sideways from a site of Se, with 1 C at 1.10 Å. One H lies 0.84 Å outwards and 0.71 Å sideways from a site of Se, with 1 C at 1.09 Å.", "Bader_charges_e": ["C -0.73", "H -0.07", "H +0.03"], "one_electron_levels_in_the_gap_eV": {"HSE06": ["0.07 (×2): filled, 64% on Se, 34% on In"], "r²SCAN+rVV10 with spin–orbit coupling": ["0.06 (×4): filled"]}, "nearest_atoms": ["C 0.21 -0.12 2.46", "H -0.74 0.43 2.57", "H 0.53 -0.31 3.49", "In -0.05 -2.07 1.52", "In 1.77 1.08 1.52", "In -2.44 1.41 1.12", "Se -2.12 3.52 2.61", "Se -4.11 0.08 2.62", "Se 1.94 -3.45 2.65", "Se 3.96 0.04 2.65", "Se 1.90 3.51 2.66", "Se -2.09 -3.40 2.66"], "next_states_found": [{"higher_by_eV": {"HSE06": 0.04}, "net_spin_μB": 0, "structure": "One C lies 0.59 Å inwards and 0.19 Å sideways from a site of Se, with 2 H at 1.10 Å and 2 In at 2.19 Å. From it, that site's other neighbours are 1 In at 3.13 Å. One H lies 1.33 Å inwards and 0.63 Å sideways from a site of Se, with 1 C at 1.10 Å. One H lies 0.43 Å outwards and 0.21 Å sideways from a site of Se, with 1 C at 1.09 Å."}]}, {"charge": -1, "method": "HSE06", "net_spin_μB": 1, "structure": "One C lies 0.13 Å outwards and 0.66 Å sideways from a site of Se, with 2 H at 1.09 Å and 2 In at 2.18 Å. From it, that site's other neighbours are 1 In at 3.37 Å. One H lies 0.56 Å outwards and 0.36 Å sideways from a site of Se, with 1 C at 1.09 Å. One H lies 0.97 Å outwards and 1.36 Å sideways from a site of Se, with 1 C at 1.09 Å. Around a taken site of Se, In–In has closed from 4.04 to 3.55 Å.", "largest_moments_μB": ["In 0.35", "In 0.14", "Se 0.07", "Se 0.07"], "Bader_charges_e": ["C -0.74", "H -0.01", "H +0.02"], "one_electron_levels_in_the_gap_eV": {"HSE06": ["0.03: up, filled, 65% on Se, 34% on In", "0.12 (×2): up, filled, 62% on Se, 36% on In", "1.51: up, filled, 59% on In, 32% on Se, 6% on H", "0.04: down, filled, 65% on Se, 34% on In", "0.13 (×2): down, filled, 62% on Se, 36% on In"], "r²SCAN+rVV10 with spin–orbit coupling": ["0.04 (×2): filled", "0.13 (×4): filled", "1.42: filled"]}, "charge_correction_eV": 0.67, "nearest_atoms": ["C 0.09 -0.05 2.86", "H -0.79 0.46 3.25", "H 0.70 -0.40 3.70", "In -0.42 -1.81 1.67", "In 1.35 1.27 1.67", "In -2.47 1.43 1.25", "Se 3.64 0.27 2.71", "Se 1.59 -3.29 2.71", "Se -4.51 0.31 2.62", "Se -2.53 3.75 2.62", "In 3.59 -2.07 1.49", "Se 1.50 3.76 2.70", "Se -2.51 -3.18 2.70"], "next_states_found": [{"higher_by_eV": {"HSE06": 0.03}, "net_spin_μB": 1, "structure": "One In lies 0.44 Å inwards and 0.97 Å sideways from a site of In, with 2 Se at 2.67 Å and 3 In at 2.77 and 3.31 (×2) Å. One C lies 0.21 Å inwards and 0.33 Å sideways from a site of Se, with 2 H at 1.09 Å and 2 In at 2.17 Å. One H lies 0.21 Å inwards and 0.76 Å sideways from a site of Se, with 1 C at 1.09 Å. One H lies 0.83 Å outwards and 0.65 Å sideways from a site of Se, with 1 C at 1.09 Å. Those two sites are 2.65 Å apart."}]}], "lowest_neutral_shapes_of_the_search": [{"method": "r²SCAN+rVV10, roughly, in the small cell", "above_the_lowest_eV": 0.0, "net_spin_μB": 0, "structure": "One C lies 0.18 Å inwards and 0.29 Å sideways from a site of Se, with 2 H at 1.10 Å and 2 In at 2.20 Å. From it, that site's other neighbours are 1 In at 3.21 Å. One H lies 0.80 Å sideways from a site of Se, with 1 C at 1.10 Å. One H lies 0.82 Å outwards and 0.73 Å sideways from a site of Se, with 1 C at 1.10 Å."}, {"method": "r²SCAN+rVV10, roughly, in the small cell", "above_the_lowest_eV": 0.08, "net_spin_μB": 0, "structure": "One C lies 0.25 Å inwards and 0.16 Å sideways from a site of Se, with 2 H at 1.10 Å and 3 In at 2.22, 2.41 and 2.44 Å. One H lies 0.47 Å outwards and 0.84 Å sideways from a site of Se, with 1 C at 1.10 Å. One H lies 0.50 Å outwards and 0.83 Å sideways from a site of Se, with 1 C at 1.10 Å. Around a taken site of Se, In–In has closed from 4.01 to 3.47 Å."}, {"method": "r²SCAN+rVV10, roughly, in the small cell", "above_the_lowest_eV": 0.15, "net_spin_μB": 0, "structure": "One C lies 0.69 Å inwards and 0.11 Å sideways from a site of Se, with 2 H at 1.09 and 1.11 Å and 2 In at 2.20 Å. From it, that site's other neighbours are 1 In at 2.95 Å. One H lies 1.54 Å inwards and 0.58 Å sideways from a site of Se, with 1 C at 1.11 Å. One H lies 0.28 Å outwards and 0.40 Å sideways from a site of Se, with 1 C at 1.09 Å."}, {"method": "r²SCAN+rVV10, roughly, in the small cell", "above_the_lowest_eV": 0.17, "net_spin_μB": 0, "structure": "One C lies 0.39 Å inwards and 0.25 Å sideways from a site of Se, with 2 H at 1.09 and 1.11 Å and 2 In at 2.18 Å. From it, that site's other neighbours are 1 In at 3.23 Å. One H lies 0.82 Å inwards and 0.77 Å sideways from a site of Se, with 1 C at 1.11 Å. One H lies 0.70 Å outwards and 0.13 Å sideways from a site of Se, with 1 C at 1.09 Å."}], "run_times": ["r²SCAN+rVV10 single point in our DFT code (36 atoms): 12 s on 4 vCPUs (AMD EPYC).", "r²SCAN+rVV10 rough relaxations of the search, up to eight in turn, in our DFT code, 18 runs (38 atoms): 49 to 1,103 s each on 4 vCPUs (AMD EPYC 9755).", "relaxations with a learned potential, and not DFT (38 atoms): 16 s on one shared H100.", "r²SCAN+rVV10 single point in our DFT code, 5 runs (144 to 146 atoms): 93 to 261 s each on 16 vCPUs (AMD EPYC, AMD EPYC 9755).", "r²SCAN+rVV10 relaxation in our DFT code, 10 runs (146 atoms): 441 to 784 s each on 16 vCPUs (AMD EPYC 9755, Intel Xeon 6975P-C, Intel Xeon Platinum 8488C).", "r²SCAN+rVV10 relaxation in our DFT code, in which at least one calculation stopped for want of memory, 7 runs (146 atoms): 222 to 282 s each on 16 vCPUs (AMD EPYC 9755).", "r²SCAN+rVV10 relaxation in our DFT code, 7 runs (146 atoms): 25 to 37 s each on one H100.", "HSE06 single point in our DFT code (144 atoms): 19 s on one H100.", "HSE06 relaxation in our DFT code, 23 runs (146 atoms): 22 to 74 s each on one H100.", "HSE06 search for a lower electronic state in our DFT code, 9 runs (146 atoms): 75 to 99 s each on one H100.", "r²SCAN+rVV10 search for a lower electronic state in our DFT code, in which at least one calculation stopped for want of memory, 9 runs (146 atoms): 249 to 632 s each on 16 vCPUs (AMD EPYC 9755).", "r²SCAN+rVV10 search for a lower electronic state in our DFT code, 9 runs (146 atoms): 20 to 27 s each on one H100.", "screened hybrid single point in our DFT code (144 atoms): 60 s on one H200.", "screened hybrid single point with a search for a lower electronic state in our DFT code, 5 runs (146 atoms): 111 to 246 s each on one H100.", "rev-vdW-DF2 single point in our DFT code (144 atoms): 96 s on 16 vCPUs (AMD EPYC).", "rev-vdW-DF2 relaxation with a search for a lower electronic state in our DFT code, 5 runs (146 atoms): 424 to 2,545 s each on 16 vCPUs (AMD EPYC 9755).", "r²SCAN+rVV10 spin–orbit single point in our DFT code (144 atoms): 19 s on one H200.", "r²SCAN+rVV10 spin–orbit single point with a search for a lower electronic state in our DFT code, 5 runs (146 atoms): 20 to 72 s each on one H100.", "r²SCAN+rVV10 single point in our DFT code, in which at least one calculation stopped for want of memory, 2 runs (146 atoms): 289 to 342 s each on 16 vCPUs (AMD EPYC 9755).", "r²SCAN+rVV10 single point in our DFT code, 2 runs (146 atoms): 15 s each on one H100."]}